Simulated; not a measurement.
{"formula": "La2MgNbO6", "space_group": "P2_1/c", "property": "orbital make-up of the electronic states", "method": {"name": "r²SCAN, with Löwdin's projections of the states", "program": "our DFT code", "known_error": "In our tests on 61 crystals, our DFT code and VASP agreed within 0.05 eV on a centre and 1 point on a share nine times in ten, but another choice of orbitals often changes a share by 10 to 60% of itself, and typically moves a centre by 0.1 eV, or by 0.3 for an early metal's d and 0.7 for a metal's p."}, "notes": ["Our DFT code projects the states on free atoms' orbitals, made orthogonal by Löwdin's method, and our own script averages over energy, so counts and shares are approximate.", "A shell's centre is the mean energy of the middle 80% of its filled states, over all its element's atoms, and its marks are the means around their 10% and 90% points. Its count includes its share of the bonds, so a formally empty shell has one too.", "What a shell has below the lowest energy that is counted, as in the 2s bands of N, O and F, is left out, so its count can be short.", "Energies are from the valence-band top, and states are counted down to −12 eV. A shell may have gaps between its marks, so its centre is a mean and needn't be a level. Weight in a distant band can pull a mark far out, and the centre too.", "The shares of the highest filled and the lowest empty state are means over any states that are degenerate with them. Those within 0.3 eV can differ, since a flatter band nearby can outweigh that state.", "The rest of the states lies in shells that aren't named, such as most elements' outer s, or in no orbital, as between the atoms. Most metals' empty p shells aren't projected on, so their neighbours' counts and shares take in part of that weight.", "The d shell of La is wide enough to take in part of the neighbours' states, so its weight in the filled states can be too high.", "The f shell of La is empty in the free atom, so its count is mixed in from other states, and its weight in the filled states depends much on the projection.", "r²SCAN puts the empty f levels of La too low, so their share of the lowest empty states can be too high.", "The remaining notes are on the crystal's structure and ground state.", "r²SCAN can choose the wrong magnetic order, or give one to a crystal that really has none."], "caution": "The crystal's structure or ground state is in some doubt; see the notes after the results.", "values": {"filled_shells": {"La 5d": {"electrons_per_atom": 1.2, "centre_eV": -5.82, "lower_mark_eV": -7.2, "upper_mark_eV": -4.1}, "La 4f": {"electrons_per_atom": 0.2, "centre_eV": -4.49, "lower_mark_eV": -6.4, "upper_mark_eV": -0.6}, "Nb 4d": {"electrons_per_atom": 2.7, "centre_eV": -5.46, "lower_mark_eV": -7.3, "upper_mark_eV": -0.2}, "O 2p": {"electrons_per_atom": 4.9, "centre_eV": -5.31, "lower_mark_eV": -7.0, "upper_mark_eV": -4.0}}, "shares_within_0.3_eV_of_the_valence_band_top_percent": {"Nb 4d": 58, "O 2p": 23, "La 5d": 8, "La 4f": 8, "the rest": 4}, "shares_within_0.3_eV_of_the_conduction_band_bottom_percent": {"Nb 4d": 64, "O 2p": 18, "La 4f": 8, "La 5d": 7, "the rest": 3}, "shares_of_the_highest_filled_state_percent": {"Nb 4d": 56, "O 2p": 27, "La 4f": 8, "La 5d": 5, "the rest": 4}, "shares_of_the_lowest_empty_state_percent": {"Nb 4d": 64, "O 2p": 15, "La 4f": 9, "La 5d": 7, "the rest": 4}, "other_spins_edge_below_the_valence_band_top_eV": 3.67, "other_spins_edge_above_the_conduction_band_bottom_eV": 0.23, "top_and_bottom_have_opposite_spins": false}, "structure": {"cell": {"a": 5.682, "b": 5.663, "c": 9.807, "beta": 125.52}, "sites": [["La", "4e", 0.2433, 0.0525, 0.7513], ["Mg", "2a", 0, 0, 0], ["Nb", "2d", 0.5, 0, 0.5], ["O", "4e", 0.1639, 0.1981, 0.4587], ["O", "4e", 0.2418, 0.7093, 0.4478], ["O", "4e", 0.3405, 0.0119, 0.2517]], "relaxed_in": "r²SCAN", "starting_structure": "a calculated one from the Materials Project"}, "ground_state": {"method": "r²SCAN", "program": "our DFT code", "energy_above_hull_meV_per_atom": 32, "magnetic_order": "ferromagnetic", "kind_of_order_is_decided_in_this_method": false}, "notes_on_the_results": {"notes": ["The remaining notes are on the crystal's structure and ground state.", "The magnetic order is undecided, since the lowest states are too close to rank with confidence.", "The gap depends on the order: in r²SCAN and on the same k-points, another state, with opposed spins and no net moment, has a gap that is 0.09 eV wider.", "Without a U, the gap in r²SCAN of a compound with moments on an open d shell can be several times too narrow."]}, "run_times": {"this_property": ["Our DFT code, r²SCAN single point with density of states (20 atoms, 100 k-points, 700-point k-mesh for the density of states, spin-polarised): 1.7 min on 16 vCPUs (AMD EPYC)."]}}